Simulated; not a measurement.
{"formula": "C20H24N2O10", "space_group": "P-1", "property": "Bader charges", "method": {"name": "r²SCAN+rVV10, with Bader's analysis of the density", "program": "our DFT code", "known_error": "In our tests on over 100 crystals, our DFT code's and VASP's mean charges of an element differed by 0.01 e in the median, and by about 0.3 e at most, in perchlorates, where our DFT code's match a calculation with all the electrons."}, "notes": ["Sites are numbered by element in the order of the structure's list, and are given only where an element's atoms differ by 0.05 e or more.", "A Bader charge is not an oxidation state: in a salt it's usually smaller, and in an alloy it also counts how the atoms share the space.", "Our own script averages the atoms' charges, and gives any maximum of the density on a bond between two like atoms of a non-metal or metalloid to those atoms.", "The remaining notes are on the crystal's structure and ground state.", "In a crystal of molecules, the gap in r²SCAN+rVV10 was typically 35 to 45% narrower than by G₀W₀ in our tests."], "caution": "The crystal's structure or ground state is in some doubt; see the notes after the results.", "structure": {"cell": {"a": 5.902, "b": 8.121, "c": 9.7, "alpha": 91.96, "beta": 95.1, "gamma": 89.95}, "sites": [["C", "2i", 0.0251, 0.2836, 0.1135], ["C", "2i", 0.0737, 0.8088, 0.1481], ["C", "2i", 0.065, 0.2792, 0.9714], ["C", "2i", 0.1756, 0.3754, 0.2053], ["C", "2i", 0.1643, 0.7957, 0.8183], ["C", "2i", 0.2502, 0.3662, 0.9314], ["C", "2i", 0.2835, 0.0766, 0.4682], ["C", "2i", 0.3615, 0.457, 0.1636], ["C", "2i", 0.4032, 0.455, 0.024], ["C", "2i", 0.4163, 0.1041, 0.6071], ["H", "2i", 0.1421, 0.3844, 0.313], ["H", "2i", 0.1991, 0.5505, 0.5959], ["H", "2i", 0.1722, 0.9693, 0.4674], ["H", "2i", 0.1819, 0.1849, 0.4429], ["H", "2i", 0.2569, 0.9204, -0.0062], ["H", "2i", 0.2681, 0.3633, 0.8213], ["H", "2i", 0.3461, 0.0123, 0.2632], ["H", "2i", 0.3406, 0.5393, 0.4728], ["H", "2i", 0.2993, 0.1229, 0.6868], ["H", "2i", 0.4719, 0.5234, 0.2415], ["H", "2i", 0.4699, 0.7899, 0.3913], ["H", "2i", 0.4524, 0.8609, 0.6566], ["O", "2i", 0.0445, 0.7753, 0.2683], ["O", "2i", 0.1931, 0.7562, 0.6959], ["O", "2i", 0.2162, 0.921, 0.1199], ["O", "2i", 0.2776, 0.4713, 0.5396], ["O", "2i", 0.2938, 0.9059, 0.8835], ["N", "2i", 0.4392, 0.0416, 0.3584]], "relaxed_in": "r²SCAN+rVV10", "starting_structure": "a measured one from the Crystallography Open Database"}, "values": {"mean_charges_e": {"C": 0.38, "H": 0.29, "O": -1.24, "N": -1.14}, "charges_of_unlike_sites_e": {"C1": -0.03, "C2": 1.72, "C3": -0.02, "C4": -0.03, "C5": 1.68, "C6": -0.02, "C7": 0.28, "C8": -0.03, "C9": -0.01, "C10": 0.28, "H1": 0.1, "H2": 0.62, "H3": 0.08, "H4": 0.11, "H5": 0.66, "H6": 0.09, "H7": 0.53, "H8": 0.57, "H9": 0.13, "H10": 0.07, "H11": 0.06, "H12": 0.5, "O1": -1.25, "O2": -1.27, "O3": -1.26, "O4": -1.19, "O5": -1.25}, "mean_basin_volumes_Å3": {"C": 8.6, "H": 4.0, "O": 17.1, "N": 10.4}}, "ground_state": {"method": "r²SCAN+rVV10", "program": "our DFT code", "energy_above_hull_meV_per_atom": 153, "magnetic_order": "none"}, "notes_on_the_results": {"notes": ["The remaining notes are on the crystal's structure and ground state.", "The crystal's relaxation moved far from the starting structure.", "Its volume ends 7% smaller than in the measured structure from which it began. The calculation leaves out thermal and zero-point expansion."]}, "run_times": {"this_property": ["Our DFT code, r²SCAN+rVV10 single point with Bader charges (56 atoms, 90 k-points): 35 s on 16 vCPUs (Intel Xeon)."]}}